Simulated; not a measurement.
{"formula": "BaBe2Si2O7", "space_group": "Pmn2_1", "property": "elastic stiffness", "method": {"name": "r²SCAN, from the stresses under strains of about 1% with the atoms relaxed, at 0 K", "program": "dft", "known_error": "In our tests of r²SCAN on semiconductors and insulators without moments, the bulk modulus was typically 6% from the measured one (167 crystals), and the shear modulus 4%, mostly too high (57)."}, "notes": ["The constants are the independent ones, in Voigt's notation, with x along a and y in the plane of a and b.", "The first three moduli are a polycrystal's, as Hill's means of Reuss's and Voigt's bounds, and they give the sound speeds and the Debye temperature. The hydrostatic bulk modulus is a single crystal's, in the limit of zero pressure. The minimum conductivity is Cahill's estimate of what vibrations alone would carry in the same solid fully disordered, at high temperature, and isn't the crystal's.", "An elastically stable crystal can still have unstable vibrations.", "The remaining notes are on the crystal's structure and ground state.", "The gap in r²SCAN is typically 20 to 30% too narrow, by our tests."], "structure": {"cell": {"a": 11.648, "b": 4.918, "c": 4.675}, "sites": [["Ba", "2a", 0, 0.2027, 0], ["Be", "4b", 0.2491, 0.8308, 0.007], ["Si", "4b", 0.1285, 0.675, 0.5209], ["O", "2a", 0, 0.7751, 0.4093], ["O", "4b", 0.133, 0.7302, 0.8603], ["O", "4b", 0.1394, 0.3553, 0.4522], ["O", "4b", 0.2231, 0.8663, 0.3579]], "relaxed_in": "r²SCAN", "starting_structure": "a measured one from the Crystallography Open Database"}, "values": {"bulk_modulus_GPa": 92.9, "shear_modulus_GPa": 70.1, "young_modulus_GPa": 168, "poisson_ratio": 0.2, "elastically_stable": true, "elastic_constants_GPa": {"C11": 175, "C12": 54.2, "C13": 33.7, "C22": 203, "C23": 42.5, "C33": 200, "C44": 65.0, "C55": 71.0, "C66": 66.7}, "density_g_per_cm3": 4.01, "hydrostatic_bulk_modulus_GPa": 92.7, "bulk_modulus_bounds_GPa": [92.7, 93.2], "shear_modulus_bounds_GPa": [69.8, 70.4], "universal_anisotropy_index": 0.05, "bulk_over_shear_modulus": 1.33, "young_moduli_along_x_y_z_GPa": [158, 181, 188], "linear_compressibilities_along_x_y_z_per_TPa": [4.05, 3.07, 3.67], "longitudinal_sound_speed_km_per_s": 6.82, "transverse_sound_speed_km_per_s": 4.18, "mean_sound_speed_km_per_s": 4.61, "debye_temperature_K": 615, "minimum_lattice_thermal_conductivity_W_per_m_K": 1.7}, "measured": ["Measured on BaBe2Si2O7 (barylite): density 4.027 g/cm³.", "Measured on BaBe2Si2O7 (barylite): density 4 g/cm³."], "ground_state": {"method": "r²SCAN", "program": "dft", "energy_above_hull_meV_per_atom": 0, "magnetic_order": "none"}, "run_times": {"this_property": ["r²SCAN relaxation in a fixed cell for the elastic constants, 4 runs (24 atoms, 72 k-points): from 4 s (6 steps) to 5 s (5 steps) on one H100 GPU, summing to 17 s.", "r²SCAN relaxation in a fixed cell for the elastic constants, 2 runs (24 atoms, 72 k-points, 5 steps): 14 to 15 s each on 16 vCPUs (AMD EPYC).", "r²SCAN relaxation in a fixed cell for the elastic constants (24 atoms, 72 k-points, 1 step): 29 s on 4 vCPUs (Intel Xeon 6975P-C).", "Together these used 9.7 vCPU-minutes and 17 s of an H100."]}}